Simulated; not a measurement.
{"fragment": "H", "formula": "H", "covered_by": "N(CH3)2*, 5 in the cell, or 4.3 a nm²", "face": "Al₃Sc(111)", "about": "Part of a network of reactions for the thermal atomic layer deposition of Al3Sc on itself. The slab was cut from the crystal at rev-vdW-DF2's lattice (a = 4.094 Å), and is 7.3 Å thick, with its lowest 50% of atoms held and Al and Sc outermost. In rev-vdW-DF2 it had the lowest surface energy of 9 endings of 5 low-index faces that aren't polar, each in its smallest cell, at chemical potentials midway between those of the film's equilibria with its two neighbouring solids. In rev-vdW-DF2's tests of this slab with Cl, CO and an adatom, a finer k-mesh than the energies' moved an energy of adsorption by up to 0.03 eV (2.3%), a wider cell (where the site was the same) by 0.04 eV (2.8%), and more held layers by 0.11 eV (7.6%), where the percentages are of those energies' mean size.", "method": "Plane-wave PAW DFT in our DFT code. rev-vdW-DF2 made the structures and vibrations, from starts that learned potentials proposed, and r²SCAN+rVV10, optB88-vdW and RPBE are single points on those structures. optB88-vdW is close kin to rev-vdW-DF2, so their agreement shows little. RPBE has no dispersion, so it binds large fragments too weakly, to the slab and to each other. A star marks what is adsorbed. Energies are electronic, with no zero-point energy unless they say so. PET-MAD ran with D3 dispersion. The slab is Al48Sc16, with its lowest 32 atoms held, in a cell of 1.16 nm² by 25 Å, with a dipole correction. Its k-mesh is 2×2 shifted for structures and 3×3 shifted for energies, which are extrapolated from a Gaussian smearing of 0.2 eV. Each energy had a search for lower electronic states. rev-vdW-DF2's also tested for a magnet, and the other methods have spin only where it found one. In a bond or a structure the slab's atoms are marked (s) and the layer's (l), and z is from the slab's highest atom under the layer alone. Atoms count as bonded within 1.22 times the sum of their covalent radii plus 0.1 Å, and hollows of different stacking aren't told apart. Wavenumbers are with the slab held still, so by the reduced mass the stretch of a bond to one of its atoms is too low, by up to about half where that atom is much the lighter. The layer is held still too, so the stretch of a heavy atom's bond to one of its light atoms can be several times too low. The layer's copies are spectators, and whatever the equation names is added to them. Every structure has that same count, which stay whole on the slab but are arranged anew, and its energy is taken against the layer alone, as its own search arranged it, which needn't be the lowest way. What is added can squeeze the spectators into the rest of a small cell, which can cost more than on a wide face at this coverage. Only a metal atom that is added, bare or in a complex, may bond to spectators, and not if one of its ligands is their like. Any other bond to one counts as another species, and so as another step. Whether such a layer would form, or last at a process's temperature, isn't tested here.", "the_layer_alone_in_rev-vdW-DF2": {"copies_by_their_bonds": {"N to 1 Al and 1 Sc": 4, "N to 1 Sc": 1}}, "known_errors": ["Against 9 binding energies of H, O and small molecules on Ru, Rh and Ir, derived from measurements, the mean absolute error was 0.33 eV (29% of the mean size) in rev-vdW-DF2, 0.49 (43%) in r²SCAN+rVV10, 0.33 (29%) in optB88-vdW and 0.29 (25%) in RPBE. In rev-vdW-DF2, all of them were too strong. RPBE's error is mostly that of NH₃ and two alkanes, which it binds too weakly or not at all. In rev-vdW-DF2, 7 differences between them of over 0.2 eV (0.61 on average) were 25% off, and 100% had the right sign. So rev-vdW-DF2 missed our pass mark (0.2 eV and 25%, with differences under 50% off and 85% right in sign). Trends between faces are barely tested. No measured case had a halogen, a precursor or a large ligand, or was on Mo or a compound.", "That check is of clean faces. Among spectators only two values were checked, water's binding among O on Ru and CO's barrier to burning among O on Rh (with 0.44 of a layer, against the measured 0.5), and the mean absolute error was 0.18 eV (20% of the mean size) in rev-vdW-DF2, 0.33 (37%) in r²SCAN+rVV10, 0.18 (21%) in optB88-vdW and 0.27 (30%) in RPBE. These are too few for a pass.", "A lower arrangement may exist. A fragment that is no step's reactant has seldom had such a start.", "Of 161 random states and tops on covered faces, a search twice as long from another seed found one lower by over 0.1 eV for 29 (18%), by 1.12 eV at most, and only a higher one for 25. It found one for 1 of the 2 that had none.", "In 14 random cases with no spin in the narrower cells, VASP's r²SCAN+rVV10 gave the saddles' heights over their two ends within 0.008 eV of this program's on average (1.0% of their mean size), and 0.04 eV at worst."], "search": "The learned potential PET-MAD relaxed 64 starts, and then 32 changes to the lowest. Some were set aside, as a spectator broke up (4 starts). Another learned potential relaxed the lowest again. DFT relaxed 6 of the proposed structures.", "reaction": "0.5 H2(g) → H*", "its_energy_eV": {"covered": {"rev-vdW-DF2": -0.3, "r²SCAN+rVV10": -0.37, "optB88-vdW": -0.3, "RPBE": -0.17, "range": "0.20 eV, 70% of their mean size (0.07 eV without RPBE)", "signs": "agree"}, "clean": {"rev-vdW-DF2": -0.43, "r²SCAN+rVV10": -0.51, "optB88-vdW": -0.43, "RPBE": -0.3}}, "rise_from_the_clean_face_eV": {"rev-vdW-DF2": 0.13, "r²SCAN+rVV10": 0.14, "optB88-vdW": 0.13, "RPBE": 0.13, "range": "0.01 eV, 8% of their mean size (0.01 eV without RPBE)", "signs": "agree"}, "in_rev-vdW-DF2": {"bonded": "H to 2 Al and 1 Sc", "bonded_on_the_clean_face": "H to 2 Al and 1 Sc", "bonds_to_the_slab_Å": {"H1–Al(s)": [1.87, 1.94], "H1–Sc(s)": [2.03]}, "bader_charge_e": -0.85, "work_function_eV": {"the_layer_alone": 3.33, "with_it": 3.31}, "wavenumbers_cm-1": "645 880 1078", "to_the_nearest_spectators_Å": ["H1–H(l) 2.82", "H1–N(l) 2.87", "H1–H(l) 3.77"], "structure_Å": "H1 0.00 0.00 0.64; Sc(s) 0.16 1.70 -0.45; Al(s) -1.38 -0.71 -0.40; Al(s) 1.59 -0.79 -0.14; H(l) -1.71 -1.46 2.34; N(l) 2.05 -1.81 1.51; H(l) -3.19 1.60 1.85"}, "run_times": ["a search for a fragment's layers with the learned potential PET-MAD (172 atoms): 4,775 s on 16 vCPUs (AMD EPYC).", "anneals by molecular dynamics, and relaxations with a learned potential, and not DFT (109 atoms): 135 s on one shared H100.", "relaxations with a learned potential, and not DFT, 2 runs (109 to 110 atoms): 1 to 2 s each on one shared H100.", "rev-vdW-DF2 relaxation of a slab in our DFT code, 10 runs (109 to 110 atoms): 39 to 363 s each on 16 vCPUs (AMD EPYC, Intel Xeon).", "rev-vdW-DF2 single point on a slab in our DFT code, with a search for lower electronic states, 3 runs (109 to 110 atoms): 21 to 433 s each on 16 vCPUs (AMD EPYC, Intel Xeon).", "a search for a fragment's poses with the learned potential PET-MAD (65 atoms): 67 s on 16 vCPUs (AMD EPYC).", "a search for a fragment's poses among spectators with the learned potential PET-MAD (110 atoms): 307 s on 16 vCPUs (Intel Xeon).", "r²SCAN+rVV10 single point on a slab in our DFT code, with a search for lower electronic states, 2 runs (109 to 110 atoms): 140 to 360 s each on 16 vCPUs (AMD EPYC, Intel Xeon).", "optB88-vdW single point on a slab in our DFT code, with a search for lower electronic states, 2 runs (109 to 110 atoms): 29 to 45 s each on 16 vCPUs (AMD EPYC).", "RPBE single point on a slab in our DFT code, with a search for lower electronic states, 2 runs (109 to 110 atoms): 31 to 34 s each on 16 vCPUs (AMD EPYC).", "rev-vdW-DF2 force constants of an adsorbate by finite differences in our DFT code (110 atoms): 58 s on 16 vCPUs (AMD EPYC)."]}